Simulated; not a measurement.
{"formula": "Y2ZnO4", "space_group": "C2/m", "property": "point defect", "of": {"defect": "interstitial Y"}, "method": {"name": "r²SCAN supercell at one k-point, searched from several starting structures in PBEsol, corrected for its size, and set against HSE06's band edges", "program": "VASP 6.6.1, with our DFT code for the band edges and the permittivity, and pydefect 0.10.1 for the correction"}, "notes": ["Charges from +3 to +1 were calculated, in a supercell of 70 atoms whose images lie 9.7 Å apart. There, at one mean-value k-point, away from Γ, VASP relaxed seven defect structures with PBEsol, and then, with r²SCAN, the best at each charge that the defect held. A relaxation stops, often at its first step in the second functional, once it is predicted to gain under 4 meV more in the first or 8 meV in the second, and that gain is counted. One that runs out of steps may have up to 50 meV left. The size correction (after Kumagai and Oba) uses a static permittivity of 11 to 25 by axis.", "Only its likeliest places were calculated, so a lower one may have been missed. Only the nearest neighbours are listed, so longer bonds may be left out.", "The remaining notes are on the crystal's structure and ground state.", "The gap in r²SCAN is typically 20 to 30% too narrow, by our tests."], "caution": "Some of these results are doubtful; see the notes after them.", "values": {"stable_charges": null, "transition_levels": null, "formation_energy_with_fermi_level_at_valence_band_top_eV": null, "formation_energy_with_fermi_level_in_mid_gap_eV": null}, "structure": {"cell": {"a": 13.357, "b": 3.541, "c": 9.724, "beta": 121.08}, "sites": [["Y", "4i", 0.1132, 0, 0.4517], ["Y", "4i", 0.3433, 0, 0.1874], ["Zn", "4i", 0.349, 0, 0.7898], ["O", "4i", 0.0809, 0, 0.6544], ["O", "4i", 0.2548, 0, 0.3677], ["O", "4i", 0.298, 0, 0.9326], ["O", "4i", 0.4546, 0, 0.7211]], "relaxed_in": "r²SCAN", "starting_structure": "a guess, made by putting other elements into another crystal's structure, and relaxing or resizing it with learned potentials"}, "ground_state": {"method": "r²SCAN", "program": "our DFT code", "energy_above_hull_meV_per_atom": 63, "magnetic_order": "none"}, "notes_on_the_results": {"notes": ["The band edges are HSE06's, by our DFT code, 4.6 eV apart. Aligned by the mean electrostatic potential, HSE06's valence-band top lies 0.76 eV below r²SCAN's, and its conduction-band bottom 0.33 eV above r²SCAN's, whose gap is 3.53 eV with the supercell's settings. Unless it is said below, a deep level stays put while those edges move, so its depth changes by that edge's shift.", "The defect's levels aren't settled, since at a charge of +1 the whole cell rearranged. Started from the same rearrangement, the perfect supercell gains nothing that matters in PBEsol, so the rearrangement is the defect's own, and reaches too far for this cell.", "The study goes on without counting those runs of the defect, so none of the numbers below is settled. That leaves no calculated state at a charge of +1, though one there may be stable. It may lie far lower, so any formation energy below may be far too high, and any charge beyond those that were calculated is a guess. As the Fermi level rises through the gap, the defect's charge goes from +3 to +2, then +1, then 0. (+3/+2) isn't settled: at a charge of +2, the search for a trapped electron found only one that has at most a quarter of its orbital on any one atom, and whose depth this method can't give. Such a carrier can still be a small polaron that one atom shares with its neighbours. By r²SCAN or r²SCAN+rVV10, with the self-interaction taken out, most that we examined had over two thirds of their orbital on seven atoms. (+2/+1) isn't settled: at a charge of +2, the search for a trapped electron found only one that has at most a quarter of its orbital on any one atom, and whose depth this method can't give. (+1/0) isn't settled: at a charge of +1, a state that holds its electron may be missing. It isn't known whether the defect can turn negative.", "At a charge of +3, it has 5 O at 2.29 to 2.39 Å, and one O atom has moved 0.9 Å towards it.", "Formation energy, not settled: 0.82 eV with the Fermi level in mid-gap (−6.12 eV at the valence-band top and 7.34 eV or less at the conduction-band bottom), under the conditions of growth that favour the defect most, with a chemical potential, counted from the element at 0 K, of −4.77 eV for Y, in equilibrium with elemental Zn, solid Y₂O₃ from the Materials Project and solid ZnO from the Materials Project. Under the conditions that favour it least, it costs 3.26 eV more. Where the energy is below zero, the defect would form until it had moved the Fermi level. These energies put the crystal 63 meV per atom above its competing phases of other formulas, so it is taken as level with them, which narrows the chemical potentials' range or fixes them.", "At a charge of +1 at least one starting structure didn't settle, or rearranged the whole cell, and is left out.", "These further numbers aren't settled. A state at a charge of +2 isn't counted, since a carrier might trap itself more deeply. A state at a charge of +1 isn't counted, since the whole cell rearranged. If they are counted, then by r²SCAN's own states, at +3, +2 and +1, the metastable (+2/+1) lies 2.16 eV above the valence-band top, (+3/+1) lies 1.83 eV below the conduction-band bottom and the metastable (+3/+2) lies 1.20 eV below the conduction-band bottom. At a charge of +2 the search for a trapped electron found one that is bound by 1.63 eV, but only 24% of it lies on its leading atom. The distortion that traps the electron costs 1.81 eV, so that its light would peak at 1.19 eV."], "on_the_method": {"known_error": "This sort of defect wasn't checked systematically, but donors' levels deeper than 0.1 eV were 0.4 eV from measured ones on average, and anion vacancies' 0.6 eV; formation energies were 0.5 eV off for Schottky and Frenkel pairs, nearly all in halides, and a like calculation of neutral oxygen vacancies was 0.8 eV off."}}, "run_times": {"this_property": ["Our DFT code, r²SCAN single point (14 atoms, 54 k-points): 9 s on 4 vCPUs (Intel Xeon).", "Our DFT code, HSE06 single point with band energies (14 atoms, 36 k-points, bands at 2 k-points): 43 s on 16 vCPUs (Intel Xeon).", "Our DFT code, r²SCAN single point with band energies (14 atoms, 108 k-points, bands at 4 k-points): 16 s on 4 vCPUs (Intel Xeon).", "Our DFT code, r²SCAN DFPT Γ-point phonons, permittivity and Born charges with their ground state (14 atoms, 54 k-points, further k-points of its own for the field's response): 34 s on 16 vCPUs (AMD EPYC).", "pydefect, finite-size charge corrections, 17 runs: 2 to 4 s each on 4 vCPUs, summing to 43 s.", "Its runs, timed or not, include those on the perfect crystal, and any on an element, but not those behind its hull of competing phases."]}}